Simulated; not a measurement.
{"material": "amorphous SiO₂/largely crystalline HfO₂ with an oxide layer of 75% Sc and 25% Sm", "family": "dipole layers between amorphous silica and largely crystalline hafnia", "design": {"dopant": "Sm", "codopant": "Sc", "share": 75}, "added_cations_1e14_per_cm2": {"Sc": 5.44, "Sm": 1.81}, "method": "Learned potentials made this structure. NEP89 quenched the two films, and PET-MAD relaxed them, and then, with every mass set to 25 u, melted the middle of the stack at 5000 K, held it at 3200 K for 4.5 ps, cooled it to 1400 K in 9 ps and then to 100 K, and relaxed it. r²SCAN in our DFT code at 500 eV (PAW, Γ point, dipole correction) then relaxed it for up to 12 steps, towards 0.12 eV/Å. Atoms tagged 0 stayed where the potentials put them, and those tagged 2 moved as one body. The undoped stacks' and crystalline oxides' values were calculated beforehand in our DFT code, with the same PAW files. A threshold shift is the vacuum step of a blank, which is the same stack with a layer of HfO₂, less this stack's. The learned potential is poor for open 4f shells, so it melted Y in place of Sm, and only the DFT relaxation tells the two apart. There Sm is trivalent, with its 4f electrons held in the core, so their levels are left out of the gap.", "check_against_measurements": "This method missed its check: for six elements, differences between mean shifts were 0.32 V off, where 0.25 was allowed and predicting no change gives 0.44. That supports a large change's direction, and not its size. The other quantities are unchecked. Measured with Sc alone, in other stacks: −0.05 V for a whole film of its oxide, with fixed charge taken out (Adachi et al., ECS Transactions 11(4), 157, 2007). No measured shift was compared for Sm.", "limits": "There is no silicon channel, gate metal or fixed charge, and the layer was put at the interface by hand. The potentials have no explicit long-range electrostatics. PET-MAD's energies favour large dipoles more than r²SCAN's do, so it probably exaggerates differences between layers. The slab's free faces can set its gap. The melt's height is fixed by an assumed volume for each oxide, which the added thickness mostly repeats.", "note": "This is one small glass. Its step scatters from glass to glass by 0.6 to 1.2 V, depending on the layer, so only the mean of many is a prediction. A state's shares are as our DFT code divides it among the atoms, and another division would give other shares.", "caution": "Some of these results are doubtful; see the notes after them.", "zero_of_the_shifts": "The blank only adds HfO₂ to HfO₂, which should shift nothing, yet its vacuum step lies 0.26 ± 0.05 V from that of the stack with no layer, for an unknown cause. So the zero of these shifts is unsure by about that much, and those from the blank were mostly more negative than the measured ones. This layer's mean shift is negative from the blank and positive from the stack with no layer, so the calculation doesn't show which way it moves a threshold.", "threshold_shift_of_all_cells_V": {"mean": -0.193, "standard_error": 0.064, "cells": 128, "mean_from_the_stack_with_no_layer": 0.072}, "r2SCAN": {"vacuum_step_hafnia_less_silica_eV": -0.166, "slab_gap_eV": 4.228, "highest_filled_state_shares": {"O": 0.95, "Si": 0.0, "Hf": 0.05, "Sc": 0.0, "Sm": 0.0}, "lowest_empty_state_shares": {"O": 0.57, "Si": 0.11, "Hf": 0.11, "Sc": 0.19, "Sm": 0.02}, "threshold_shift_V": -1.656, "largest_force_left_eV_per_angstrom": 0.098, "dopants": {"Sc": {"effective_coordination_number": 4.71, "oxygen_bond_angstrom": 2.059, "share_of_its_oxygens_on_Si": 0.48, "share_of_its_oxygens_on_Hf": 0.66}, "Sm": {"effective_coordination_number": 4.92, "oxygen_bond_angstrom": 2.295, "share_of_its_oxygens_on_Si": 0.4, "share_of_its_oxygens_on_Hf": 0.6}}, "Si_O_Si_bridges": 41, "oxygens_on_one_Si": 14, "O_O_bonds": 0}, "structure_from_the_learned_potentials": {"cell_angstrom": [10.5, 10.5, 29.0], "elements": "O O Si O O O O O O Si Si Si Si O O Si O Si O O O Si Si O O Si O O Si O O O O Si O Si Si O O Si O O O O O O O O Si O O O Si O O O O Si Si Si Si O Si Si O O O O O Si O O Hf O O Hf O Hf Hf O O O Hf Hf O O Hf O Hf O Hf O O O Hf O Hf O O O O O Hf O O O O O O O O O O O O O O O O Hf O O Hf Hf O O O Hf O O Hf Hf O O O Hf O O Hf Hf O Hf Hf Hf O Sc O O O Sc Sm O Sc O Sm O Sc O O O O O Sc Sc", "tags": "11001001010010001110111011101010100111100110100101100101011000010011101021212121212121112222221211111221222211121111211111121122221122221221212211111111111111111111", "positions_angstrom": [[1.109, 1.444, 14.059], [4.524, 8.461, 10.075], [0.344, 5.976, 6.353], [9.718, 9.804, 5.541], [3.712, 4.088, 10.788], [4.152, 6.838, 8.039], [7.251, 0.693, 5.425], [1.363, 4.064, 11.954], [0.529, 8.757, 7.66], [8.306, 9.978, 10.849], [0.458, 9.596, 9.032], [3.5, 6.407, 6.612], [7.574, 5.066, 10.836], [6.832, 5.11, 6.903], [0.654, 3.058, 8.084], [5.507, 4.121, 6.771], [7.023, 10.223, 9.888], [1.552, 8.35, 11.508], [8.078, 5.515, 9.356], [6.113, 8.684, 8.045], [2.142, 2.193, 10.174], [5.082, 3.604, 9.897], [1.47, 5.598, 12.592], [4.323, 5.068, 6.156], [0.605, 9.207, 12.477], [10.355, 6.826, 14.87], [3.178, 2.122, 12.652], [5.189, 3.599, 8.279], [0.751, 2.07, 9.362], [5.562, 2.706, 5.899], [0.3, 5.768, 13.702], [8.28, 10.356, 7.629], [8.204, 0.966, 11.641], [6.818, 10.139, 8.312], [4.544, 0.043, 5.509], [2.735, 1.615, 14.207], [2.562, 3.091, 11.451], [5.364, 7.365, 12.412], [9.585, 9.583, 9.946], [5.759, 1.071, 6.062], [3.595, 9.379, 7.66], [7.728, 6.024, 12.075], [8.079, 3.573, 11.277], [9.48, 6.137, 7.282], [3.071, 0.052, 14.58], [8.721, 3.647, 7.633], [3.735, 7.748, 5.65], [1.577, 8.951, 9.997], [0.486, 8.895, 6.026], [10.157, 2.263, 10.535], [1.202, 6.75, 11.457], [1.92, 6.02, 6.83], [4.563, 8.34, 8.464], [9.407, 2.452, 13.27], [1.916, 9.595, 5.581], [5.943, 4.864, 10.558], [0.292, 7.362, 5.456], [4.575, 8.626, 11.705], [9.049, 2.364, 11.684], [8.717, 0.44, 6.157], [3.476, 9.358, 6.031], [0.119, 4.393, 5.874], [10.071, 3.192, 6.868], [10.063, 1.663, 14.55], [9.642, 1.796, 6.156], [0.574, 0.648, 8.656], [5.186, 9.993, 12.254], [0.992, 7.94, 15.147], [5.451, 2.202, 10.49], [8.234, 5.179, 7.77], [3.024, 8.518, 12.17], [5.866, 0.78, 7.659], [6.686, 5.909, 22.048], [1.536, 5.602, 18.002], [4.937, 7.022, 21.757], [8.334, 9.384, 15.995], [6.685, 4.536, 23.52], [4.953, 4.287, 19.394], [1.438, 3.245, 23.148], [6.945, 0.17, 16.639], [3.188, 4.536, 23.519], [4.657, 0.345, 17.802], [8.437, 8.496, 23.144], [3.129, 1.704, 18.247], [1.44, 9.751, 21.561], [1.512, 0.367, 17.898], [8.342, 4.106, 19.538], [6.576, 3.092, 19.623], [3.186, 5.909, 22.045], [3.186, 9.786, 23.52], [10.187, 0.662, 22.044], [10.187, 4.539, 23.521], [3.187, 2.095, 23.575], [6.687, 7.345, 23.573], [1.407, 9.501, 19.406], [1.438, 4.5, 21.564], [10.271, 6.773, 18.168], [10.217, 5.638, 19.872], [5.619, 1.427, 14.648], [3.204, 2.647, 15.326], [4.87, 5.672, 17.917], [8.435, 4.5, 21.565], [8.437, 3.245, 23.148], [10.029, 5.914, 16.18], [10.187, 2.097, 23.572], [3.186, 7.345, 23.57], [4.937, 1.774, 21.757], [10.187, 7.348, 23.572], [10.172, 3.104, 19.671], [8.414, 8.017, 17.558], [8.984, 7.671, 14.573], [8.435, 9.75, 21.56], [6.73, 0.372, 19.724], [10.208, 0.415, 19.902], [4.888, 2.88, 17.573], [3.221, 8.399, 19.71], [8.436, 7.025, 21.756], [3.216, 5.674, 19.934], [6.647, 5.627, 19.91], [5.24, 3.217, 15.317], [10.113, 8.325, 19.6], [3.246, 3.141, 19.664], [10.275, 1.648, 18.173], [6.686, 0.66, 22.047], [3.183, 0.442, 19.896], [1.444, 2.851, 17.912], [10.186, 9.788, 23.514], [1.438, 8.496, 23.144], [4.936, 9.747, 21.563], [1.438, 1.777, 21.757], [8.474, 9.471, 19.358], [1.433, 4.233, 19.46], [4.938, 4.498, 21.562], [6.688, 2.095, 23.573], [6.688, 9.786, 23.519], [4.937, 8.493, 23.146], [6.972, 4.051, 15.766], [8.437, 1.776, 21.756], [3.186, 0.66, 22.048], [3.186, 6.929, 18.32], [1.436, 7.025, 21.755], [4.946, 9.513, 19.358], [10.186, 5.911, 22.048], [4.938, 3.244, 23.146], [9.184, 10.442, 17.68], [6.621, 6.833, 18.246], [6.691, 8.366, 19.521], [4.808, 8.212, 17.648], [8.416, 2.695, 17.918], [1.131, 9.653, 14.265], [5.095, 9.951, 15.734], [9.935, 2.5, 15.899], [7.388, 7.66, 13.214], [9.674, 0.076, 14.81], [5.849, 1.45, 12.412], [8.025, 8.937, 11.989], [4.732, 5.405, 12.363], [2.975, 5.681, 13.133], [8.384, 5.415, 18.008], [5.331, 3.903, 13.445], [1.443, 8.047, 17.933], [6.69, 8.73, 14.927], [6.558, 1.633, 18.113], [8.751, 4.167, 16.384]]}, "structure_after_r2SCAN": {"cell_angstrom": [10.5, 10.5, 29.0], "elements": "O O Si O O O O O O Si Si Si Si O O Si O Si O O O Si Si O O Si O O Si O O O O Si O Si Si O O Si O O O O O O O O Si O O O Si O O O O Si Si Si Si O Si Si O O O O O Si O O Hf O O Hf O Hf Hf O O O Hf Hf O O Hf O Hf O Hf O O O Hf O Hf O O O O O Hf O O O O O O O O O O O O O O O O Hf O O Hf Hf O O O Hf O O Hf Hf O O O Hf O O Hf Hf O Hf Hf Hf O Sc O O O Sc Sm O Sc O Sm O Sc O O O O O Sc Sc", "tags": "11001001010010001110111011101010100111100110100101100101011000010011101021212121212121112222221211111221222211121111211111121122221122221221212211111111111111111111", "positions_angstrom": [[1.154, 1.502, 13.818], [4.538, 8.497, 10.071], [0.344, 5.976, 6.353], [9.718, 9.804, 5.541], [3.713, 4.126, 10.688], [4.152, 6.838, 8.039], [7.251, 0.693, 5.425], [1.403, 4.05, 11.828], [0.529, 8.757, 7.66], [8.33, 9.92, 10.81], [0.458, 9.596, 9.032], [3.5, 6.407, 6.612], [7.585, 4.989, 10.809], [6.832, 5.11, 6.903], [0.654, 3.058, 8.084], [5.507, 4.121, 6.771], [7.035, 10.256, 9.884], [1.618, 8.333, 11.415], [8.109, 5.498, 9.357], [6.113, 8.684, 8.045], [2.206, 2.16, 10.098], [5.079, 3.588, 9.872], [1.539, 5.583, 12.441], [4.323, 5.068, 6.156], [0.595, 9.15, 12.333], [10.484, 6.848, 14.656], [3.261, 2.145, 12.536], [5.189, 3.599, 8.279], [0.796, 2.064, 9.336], [5.562, 2.706, 5.899], [0.319, 5.773, 13.478], [8.28, 10.356, 7.629], [8.352, 0.882, 11.616], [6.818, 10.139, 8.312], [4.544, 0.043, 5.509], [2.769, 1.658, 14.066], [2.615, 3.087, 11.355], [5.404, 7.347, 12.342], [9.582, 9.508, 9.89], [5.759, 1.071, 6.062], [3.595, 9.379, 7.66], [7.77, 5.879, 12.086], [8.009, 3.44, 11.158], [9.48, 6.137, 7.282], [3.086, 0.1, 14.418], [8.721, 3.647, 7.633], [3.735, 7.748, 5.65], [1.646, 8.992, 9.932], [0.486, 8.895, 6.026], [10.222, 2.304, 10.51], [1.349, 6.725, 11.278], [1.92, 6.02, 6.83], [4.563, 8.34, 8.464], [9.388, 2.517, 13.194], [1.916, 9.595, 5.581], [5.964, 4.835, 10.504], [0.292, 7.362, 5.456], [4.615, 8.641, 11.709], [9.085, 2.337, 11.613], [8.717, 0.44, 6.157], [3.476, 9.358, 6.031], [0.119, 4.393, 5.874], [10.071, 3.192, 6.868], [10.141, 1.681, 14.388], [9.642, 1.796, 6.156], [0.574, 0.648, 8.656], [5.237, 9.97, 12.337], [1.18, 7.905, 14.902], [5.385, 2.162, 10.418], [8.234, 5.179, 7.77], [3.048, 8.549, 12.159], [5.866, 0.78, 7.659], [6.792, 5.956, 21.756], [1.65, 5.646, 17.72], [5.043, 7.069, 21.465], [8.445, 9.38, 15.792], [6.79, 4.583, 23.228], [5.047, 4.333, 19.12], [1.544, 3.292, 22.856], [7.05, 0.132, 16.408], [3.294, 4.583, 23.227], [4.78, 0.408, 17.58], [8.543, 8.542, 22.852], [3.22, 1.752, 17.98], [1.546, 9.798, 21.27], [1.616, 0.412, 17.598], [8.415, 4.124, 19.263], [6.654, 3.115, 19.358], [3.292, 5.956, 21.754], [3.292, 9.833, 23.228], [10.293, 0.709, 21.752], [10.293, 4.586, 23.229], [3.293, 2.142, 23.283], [6.793, 7.392, 23.281], [1.512, 9.556, 19.126], [1.544, 4.547, 21.272], [10.383, 6.82, 17.927], [10.325, 5.677, 19.59], [5.677, 1.515, 14.628], [3.234, 2.686, 15.187], [4.972, 5.71, 17.611], [8.541, 4.547, 21.273], [8.543, 3.292, 22.856], [10.14, 5.937, 15.95], [10.293, 2.144, 23.28], [3.292, 7.392, 23.279], [5.043, 1.821, 21.466], [10.293, 7.395, 23.28], [10.256, 3.153, 19.378], [8.553, 8.025, 17.33], [9.152, 7.74, 14.369], [8.541, 9.797, 21.268], [6.847, 0.404, 19.462], [10.316, 0.461, 19.618], [4.988, 2.942, 17.333], [3.325, 8.435, 19.433], [8.542, 7.072, 21.465], [3.328, 5.714, 19.642], [6.743, 5.663, 19.616], [5.277, 3.304, 15.216], [10.23, 8.368, 19.349], [3.346, 3.182, 19.389], [10.37, 1.7, 17.897], [6.792, 0.706, 21.756], [3.257, 0.48, 19.611], [1.54, 2.897, 17.652], [10.292, 9.835, 23.222], [1.544, 8.542, 22.852], [5.042, 9.794, 21.271], [1.544, 1.824, 21.465], [8.585, 9.501, 19.101], [1.532, 4.276, 19.179], [5.044, 4.545, 21.27], [6.794, 2.142, 23.282], [6.793, 9.833, 23.227], [5.043, 8.54, 22.854], [7.044, 4.164, 15.518], [8.542, 1.823, 21.464], [3.292, 0.706, 21.756], [3.282, 6.973, 18.044], [1.542, 7.072, 21.464], [5.05, 9.542, 19.1], [10.292, 5.958, 21.756], [5.044, 3.291, 22.854], [9.31, 10.458, 17.416], [6.734, 6.853, 17.949], [6.787, 8.4, 19.218], [4.886, 8.262, 17.369], [8.478, 2.717, 17.647], [1.205, 9.66, 14.082], [5.113, 9.848, 15.53], [10.065, 2.512, 15.736], [7.454, 7.571, 13.156], [9.758, 0.099, 14.599], [5.984, 1.504, 12.376], [8.008, 8.844, 11.888], [4.765, 5.406, 12.265], [3.013, 5.658, 13.051], [8.471, 5.433, 17.734], [5.368, 3.884, 13.28], [1.54, 8.101, 17.661], [6.799, 8.575, 14.819], [6.657, 1.638, 17.856], [8.826, 4.207, 16.131]]}, "notes_on_the_results": {"known_limit": "Where our DFT code holds a lanthanide's 4f shell in the core, it uses pslibrary's PAW files with an added f projector. That projector was set by agreement with VASP, so a repeat in VASP isn't wholly independent. "}, "run_times": ["melt and quench of 2 cells with the learned potential PET-MAD, 64 runs (164 atoms): 2,531 to 5,647 s each on 4 vCPUs (AMD EPYC, Intel Xeon).", "r²SCAN relaxation in our DFT code, 128 runs (164 atoms): 131 to 772 s each on 16 vCPUs (AMD EPYC, Intel Xeon).", "HSE06 single point in our DFT code, 4 runs (164 atoms): 539 to 1,003 s each on 16 vCPUs (AMD EPYC, Intel Xeon)."]}